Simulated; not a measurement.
{"formula": "Sn5As4P", "space_group": "I4/mmm", "property": "plasma frequency and Fermi velocity", "method": {"name": "r²SCAN", "program": "The DFT code and BoltzTraP2 26.3.1", "known_error": "In our tests on 28 metals, its plasma frequencies missed the measured ones by 13% in the median and were mostly too high, most of all in the magnets Fe and FeSn, at 1.7 and 2.6 times the measured."}, "notes": ["BoltzTraP2 interpolated the bands from 3927 irreducible k-points. The sums over the Fermi surface are at 300 K, without spin–orbit coupling. The plasma frequency is Drude's, unscreened. All electrons are taken to have one mean free path λ, which isn't calculated. Correlations that make electrons heavier are left out."], "structure": {"cell": {"a": 4.042, "c": 28.532}, "sites": [["Sn", "2a", 0, 0, 0], ["Sn", "4e", 0, 0, 0.2005], ["Sn", "4e", 0, 0, 0.403], ["As", "4e", 0, 0, 0.0994], ["As", "4e", 0, 0, 0.3006], ["P", "2b", 0, 0, 0.5]], "relaxed_in": "r²SCAN", "starting_structure": "a calculated one from the Alexandria database"}, "values": {"plasma_frequency_eV": 8.42, "rms_fermi_velocity_1e5_m_per_s": 14.3, "resistivity_times_mean_free_path_1e-16_ohm_m2": 10.1, "lowest_plasma_frequency_eV": 7.81, "highest_plasma_frequency_eV": 8.7, "resistivity_times_mean_free_path_along_best_axis_1e-16_ohm_m2": 9.51, "resistivity_times_mean_free_path_along_worst_axis_1e-16_ohm_m2": 11.5}, "ground_state": {"method": "r²SCAN", "program": "dft", "energy_above_hull_meV_per_atom": 37, "magnetic_order": "none"}, "notes_on_the_results": {"notes": ["The plasma frequency is 8.70 eV in the ab plane and 7.81 along c, with a root mean square of 8.42. On their own k-mesh, these sums have 0.31 states per eV and atom at the Fermi level.", "The resistivity times λ is 9.51 × 10⁻¹⁶ Ω m² in the ab plane and 11.5 along c, with a harmonic mean of 10.1."]}, "run_times": {"this_property": ["r²SCAN single point with band energies (10 atoms, 200 k-points, bands at 45 k-points): 17 s on 4 vCPUs (AMD EPYC).", "r²SCAN single point with band energies, 11 runs (10 atoms, 200 k-points): from 12 s (bands at 106 k-points) to 64 s (bands at 1,963 k-points) on 16 vCPUs, summing to 5.0 min.", "BoltzTraP2, band interpolation and Boltzmann transport, 5 runs (10 atoms, 5 bands): from 9 s (106 irreducible k-points) to 19 s (1,380 irreducible k-points) on 4 vCPUs (AMD EPYC), summing to 66 s.", "BoltzTraP2, band interpolation and Boltzmann transport (10 atoms, 5 bands, 3,927 irreducible k-points): 78 s on 32 vCPUs (Intel Xeon).", "Together these used 2.1 vCPU-hours."]}}